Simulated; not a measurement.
{"formula": "Dy2O3", "space_group": "Ia-3", "property": "relaxed structure and ground state", "method": {"name": "SCAN", "program": "VASP 6.6.1", "in_general": "The crystal is relaxed with density functional theory in VASP, a plane-wave PAW code, using SCAN, a meta-GGA functional, with spin. DFT starts from a learned potential's guess (PET-MAD or PET-OMat) where that lies near the starting structure, and from the starting structure too where the guess goes far. A few collinear magnetic orders are tried wherever a moment survives, and the relaxation keeps the starting symmetry unless such an order lowers it. All this is at 0 K, for perfectly ordered crystals, without zero-point energy, spin–orbit coupling, a Hubbard U or long-range dispersion forces. VASP gives the energies, forces and stresses, and our own optimiser moves the atoms and the cell, with the stress corrected for the finite cutoff.", "caveats": ["Holding 4f in the core can leave false steps in formation energy against La and Lu, which keep it in the valence. We haven't measured them in SCAN. A frozen 4f shell overstates the lanthanides' contraction. In our r²SCAN tests against measured cells, insulators' volumes were typically 2% too large with Pr or Nd and 1 to 2% too small with Dy to Tm, against 0.5% too large with Y, La or Lu.", "Our PAW files hold the 4f electrons of Dy in the core, as those of a trivalent ion, so its 4f moments and levels are left out unless a method treats that shell by name."]}, "notes": ["Dy is calculated as trivalent, with its 4f electrons held in the core, so their moment and levels are left out.", "Holding 4f in the core can leave false steps in formation energy against La and Lu, which keep it in the valence. We haven't measured them in SCAN. A frozen 4f shell overstates the lanthanides' contraction. In our r²SCAN tests against measured cells, insulators' volumes were typically 2% too large with Pr or Nd and 1 to 2% too small with Dy to Tm, against 0.5% too large with Y, La or Lu."], "values": {"volume_Å3_per_atom": 14.69, "density_g_per_cm3": 8.44, "formation_energy_eV_per_atom": -3.909, "band_gap_eV": 4.45, "least_direct_gap_eV": 4.48, "magnetic_order_without_4f_moments": "none"}, "structure": {"cell": {"a": 10.552}, "sites": [["Dy", "8a", 0, 0, 0], ["Dy", "24d", 0.2819, 0, 0.25], ["O", "48e", 0.0986, 0.1415, 0.6291]], "relaxed_in": "SCAN", "starting_structure": "a calculated one from the Materials Project", "before_relaxation": {"space_group": "Ia-3", "cell": {"a": 10.665}, "sites": [["Dy", "8a", 0, 0, 0], ["Dy", "24d", 0.2821, 0, 0.25], ["O", "48e", 0.0989, 0.1411, 0.6293]]}}, "notes_on_the_results": {"notes": ["Relaxed Dy₂O₃: space group Ia-3, 40 atoms in the primitive cell, 14.69 Å³ per atom, 8.44 g/cm³", "Neighbours: Dy1 has 6 O at 2.27 Å [DyO₆ octahedron, angles 80 to 100°]. Dy2 has 6 O (2 at 2.23, 2 at 2.25 and 2 at 2.33 Å). O has 4 Dy at 2.23 to 2.33 Å. The shortest Dy–Dy distance is 3.50 Å.", "Formation energy: −3.909 eV per atom, from hcp Dy (space group P6_3/mmc, with weak ferromagnetic 5d moments in SCAN) and O₂ molecules.", "Magnetism: no moments survive from a start with parallel spins. Dy's 4f moment is left out, since its 4f electrons are held in the core.", "Band gap (SCAN): 4.45 eV, indirect, from a point near k = (0.5, 0, 0) to Γ. At their nearest, the two edges' k-points lie 0.30 Å⁻¹ apart. The least direct gap is 4.48 eV, at Γ. Here k is in the reciprocal axes of the conventional cell."]}, "run_times": {"this_calculation": ["The learned potential PET-OMat, first guess at the structure, which DFT may not use (40 atoms): 10 s on 4 vCPUs (Intel Xeon).", "VASP, SCAN single point, 2 runs (40 atoms): 11 min (2×2×2 k-mesh, spin-polarised, light settings) and 19 min (32 k-points) on 4 vCPUs (AMD EPYC).", "The learned potential PET-OMat, finite-difference Hessian to precondition DFT's relaxation (40 atoms): 8 s on 4 vCPUs (Intel Xeon).", "VASP, SCAN relaxation (40 atoms, 2×2×2 k-mesh, 3 steps): 4.8 min on 16 vCPUs (Intel Xeon).", "VASP, SCAN single point with band energies (40 atoms, 3×3×3 k-mesh, bands at 38 k-points): 13 min on 16 vCPUs (AMD EPYC).", "Together these used 6.9 vCPU-hours."]}}